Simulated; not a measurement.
{"fragment": "NiCp", "formula": "NiC5H5", "covered_by": "O*, 12 in the cell, or 10.4 a nm²", "abbreviations": {"Cp": "cyclopentadienyl, C5H5"}, "face": "NiSi(111)", "about": "Part of a network of reactions for the thermal atomic layer deposition of NiSi on itself. The slab was cut from the crystal at rev-vdW-DF2's lattice (a = 5.156, b = 3.364, c = 5.600 Å), and is 8.2 Å thick, with its lowest 57% of atoms held and Ni and Si outermost. In rev-vdW-DF2 it had the lowest surface energy, by only 1 to 3%, of 39 endings of 9 low-index faces that aren't polar, each in its smallest cell, at chemical potentials midway between those of the film's equilibria with its two neighbouring solids. In rev-vdW-DF2's tests of this slab with Cl, CO and an adatom, a finer k-mesh than the energies' moved an energy of adsorption by up to 0.01 eV (0.8%), a wider cell (where the site was the same) by 0.009 eV (0.7%), and more held layers by 0.03 eV (2.3%), where the percentages are of those energies' mean size.", "method": "Plane-wave PAW DFT in our DFT code. rev-vdW-DF2 made the structures and vibrations, from starts that learned potentials proposed, and r²SCAN+rVV10, optB88-vdW and RPBE are single points on those structures. optB88-vdW is close kin to rev-vdW-DF2, so their agreement shows little. RPBE has no dispersion, so it binds large fragments too weakly, to the slab and to each other. A star marks what is adsorbed. Energies are electronic, with no zero-point energy unless they say so. PET-MAD ran with D3 dispersion. The slab is Ni42Si48, with its lowest 51 atoms held, in a cell of 1.16 nm² by 25 Å, with a dipole correction. Its k-mesh is 2×2 shifted for structures and 3×3 shifted for energies, which are extrapolated from a Gaussian smearing of 0.2 eV. Each energy had a search for lower electronic states. rev-vdW-DF2's also tested for a magnet, and the other methods have spin only where it found one. In a bond or a structure the slab's atoms are marked (s) and the layer's (l), and z is from the slab's highest atom under the layer alone. Atoms count as bonded within 1.22 times the sum of their covalent radii plus 0.1 Å, and hollows of different stacking aren't told apart. Wavenumbers are with the slab held still, so by the reduced mass the stretch of a bond to one of its atoms is too low, by up to about half where that atom is much the lighter. The layer is held still too, so the stretch of a heavy atom's bond to one of its light atoms can be several times too low. The layer's copies are spectators, and whatever the equation names is added to them. Every structure has that same count, which stay whole on the slab but are arranged anew, and its energy is taken against the layer alone, as its own search arranged it, which needn't be the lowest way. What is added can squeeze the spectators into the rest of a small cell, which can cost more than on a wide face at this coverage. Only a metal atom that is added, bare or in a complex, may bond to spectators, and not if one of its ligands is their like. Any other bond to one counts as another species, and so as another step. Whether such a layer would form, or last at a process's temperature, isn't tested here.", "the_layer_alone_in_rev-vdW-DF2": {"copies_by_their_bonds": {"O to 2 Si": 9, "O to 2 Ni and 1 Si": 1, "O to 1 Ni and 2 Si": 1, "O to 1 Ni and 1 Si": 1}, "it_rebuilds_the_face": "It moves atoms of the slab by up to about 1.8 Å."}, "known_errors": ["Against 9 binding energies of H, O and small molecules on Ru, Rh and Ir, derived from measurements, the mean absolute error was 0.33 eV (29% of the mean size) in rev-vdW-DF2, 0.49 (43%) in r²SCAN+rVV10, 0.33 (29%) in optB88-vdW and 0.29 (25%) in RPBE. In rev-vdW-DF2, all of them were too strong. RPBE's error is mostly that of NH₃ and two alkanes, which it binds too weakly or not at all. In rev-vdW-DF2, 7 differences between them of over 0.2 eV (0.61 on average) were 25% off, and 100% had the right sign. So rev-vdW-DF2 missed our pass mark (0.2 eV and 25%, with differences under 50% off and 85% right in sign). Trends between faces are barely tested. No measured case had a halogen, a precursor or a large ligand, or was on Mo or a compound.", "In all 26 whole reactions that were checked against tabulated enthalpies (of metal halides, carbonyls and RuO₄), all four methods put the way from the gaseous precursor to the film too far uphill, by a mean 1.6 to 1.9 eV a molecule (47% to 57% of the mean size). Their spread doesn't show this error, and how it's shared among the steps is unknown.", "That check is of clean faces. Among spectators only two values were checked, water's binding among O on Ru and CO's barrier to burning among O on Rh (with 0.44 of a layer, against the measured 0.5), and the mean absolute error was 0.18 eV (20% of the mean size) in rev-vdW-DF2, 0.33 (37%) in r²SCAN+rVV10, 0.18 (21%) in optB88-vdW and 0.27 (30%) in RPBE. These are too few for a pass.", "A lower arrangement may exist. A fragment that is no step's reactant has seldom had such a start.", "Of 161 random states and tops on covered faces, a search twice as long from another seed found one lower by over 0.1 eV for 29 (18%), by 1.12 eV at most, and only a higher one for 25. It found one for 1 of the 2 that had none.", "In 14 random cases with no spin in the narrower cells, VASP's r²SCAN+rVV10 gave the saddles' heights over their two ends within 0.008 eV of this program's on average (1.0% of their mean size), and 0.04 eV at worst."], "search": "The learned potential PET-MAD relaxed 118 starts, and then 64 changes to the lowest. Some were set aside, as one of the slab's atoms left its site (2 starts); it bonded to a spectator (1 start). Another learned potential relaxed the lowest again. DFT relaxed 4 of the proposed structures.", "reaction": "Ni(solid) + 5 CH4(g) → Ni(Cp)* + 7.5 H2(g)", "its_energy_eV": {"covered": {"r²SCAN+rVV10": 5.43, "optB88-vdW": 4.91, "RPBE": 6.58, "signs": "agree"}, "clean": {"rev-vdW-DF2": 4.07, "r²SCAN+rVV10": 4.61, "optB88-vdW": 4.07, "RPBE": 5.37}}, "rise_from_the_clean_face_eV": {"rev-vdW-DF2": 0.82, "r²SCAN+rVV10": 0.82, "optB88-vdW": 0.84, "RPBE": 1.22, "range": "0.40 eV, 43% of their mean size (0.02 eV without RPBE)", "signs": "agree"}, "in_rev-vdW-DF2": {"bonded": "Ni to 2 Ni and 3 Si", "bonded_on_the_clean_face": "Ni to 1 Ni and 3 Si", "bonds_to_the_slab_Å": {"Ni1–Si(s)": [2.24, 2.31, 2.38], "Ni1–Ni(s)": [2.55, 2.77]}, "own_bonds_Å": {"Ni1–C2": 2.25, "Ni1–C4": 2.26, "C2–C4": 1.44, "Ni1–C6": 2.17, "C4–C6": 1.41, "Ni1–C8": 2.09, "C6–C8": 1.44, "Ni1–C10": 2.13, "C2–C10": 1.45, "C8–C10": 1.42}, "bader_charge_e": -0.07, "bader_charges_e": {"Ni1": -0.03, "C2": -0.14, "C4": -0.07, "C6": -0.09, "C8": -0.1, "C10": -0.09}, "work_function_eV": {"the_layer_alone": 5.68, "with_it": 4.89}, "moment_of_the_cell_μB": {"the_layer_alone": 1.0, "with_it": 1.01}, "wavenumbers_cm-1": "62 98 107 140 160 213 235 269 349 558 575 710 810 813 819 832 895 914 981 995 1044 1048 1099 1240 1308 1333 1392 1412 3090 3137 3142 3152 3165", "to_the_nearest_spectators_Å": ["H3–O(l) 2.88", "Ni1–O(l) 2.96", "H11–O(l) 3.04"], "structure_Å": "Ni1 0.00 0.00 0.44; C2 -1.58 0.52 1.95; H3 -2.65 0.69 2.01; C4 -0.59 1.57 1.95; H5 -0.78 2.62 1.76; C6 0.67 1.00 2.24; H7 1.61 1.54 2.31; C8 0.49 -0.41 2.44; H9 1.26 -1.13 2.71; C10 -0.88 -0.71 2.24; H11 -1.35 -1.69 2.33; Ni(s) 1.35 0.52 -1.92; Si(s) -0.48 1.50 -1.15; Si(s) -1.10 -1.51 -1.04; Ni(s) -2.37 0.27 -0.46; Si(s) 1.76 -1.27 -0.36; O(l) -4.72 2.33 0.86; O(l) 1.45 -2.57 0.70; O(l) -4.03 -2.39 1.08"}, "doubts": ["Some of these results are doubtful; see the notes after them."], "notes_on_the_results": {"doubts": ["Ni(Cp)*, with the layer, moves an atom of the slab by about 1.91 Å, so it doesn't simply lie on the face as that was cut.", "In rev-vdW-DF2 1 of 4 starts of Ni(Cp)* didn't stay as they were. The lowest of those moved an atom of the surface by 2.5 Å, 0.06 eV below the given state, which may be short-lived."]}, "run_times": ["a search for a fragment's layers with the learned potential PET-MAD (111 atoms): 2,216 s on 16 vCPUs (AMD EPYC).", "anneals by molecular dynamics, and relaxations with a learned potential, and not DFT (102 atoms): 138 s on one shared H100.", "relaxations with a learned potential, and not DFT, 2 runs (102 to 113 atoms): 3 s each on one shared H100.", "rev-vdW-DF2 relaxation of a slab in our DFT code, 9 runs (102 to 113 atoms): 75 to 509 s each on 16 vCPUs (AMD EPYC, Intel Xeon).", "rev-vdW-DF2 single point on a slab in our DFT code, with a search for lower electronic states, 5 runs (102 atoms): 29 to 438 s each on 16 vCPUs (AMD EPYC, Intel Xeon).", "a search for a fragment's poses with the learned potential PET-MAD (101 atoms): 311 s on 16 vCPUs (AMD EPYC).", "a search for a fragment's poses among spectators with the learned potential PET-MAD (113 atoms): 1,016 s on 16 vCPUs (Intel Xeon).", "r²SCAN+rVV10 single point on a slab in our DFT code, with a search for lower electronic states (102 atoms): 204 s on 16 vCPUs (AMD EPYC).", "optB88-vdW single point on a slab in our DFT code, with a search for lower electronic states (102 atoms): 75 s on 16 vCPUs (AMD EPYC).", "RPBE single point on a slab in our DFT code, with a search for lower electronic states (102 atoms): 56 s on 16 vCPUs (AMD EPYC).", "rev-vdW-DF2 single point on a slab in our DFT code, with a search for lower electronic states (113 atoms): 297 s on 32 vCPUs (Intel Xeon).", "rev-vdW-DF2 force constants of an adsorbate by finite differences in our DFT code, 2 runs (113 atoms): 1,456 to 2,873 s each on 16 vCPUs (Intel Xeon).", "r²SCAN+rVV10 single point on a slab in our DFT code, with a search for lower electronic states, 2 runs (102 to 113 atoms): 369 to 383 s each on 32 vCPUs (Intel Xeon).", "optB88-vdW single point on a slab in our DFT code, with a search for lower electronic states, 2 runs (102 to 113 atoms): 155 to 261 s each on 32 vCPUs (AMD EPYC, Intel Xeon).", "RPBE single point on a slab in our DFT code, with a search for lower electronic states, 2 runs (102 to 113 atoms): 108 to 196 s each on 32 vCPUs (AMD EPYC, Intel Xeon)."]}